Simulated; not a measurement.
{"subject": "Diffusion of one Al adatom on Ag(111) under 3% of biaxial tension", "series": ["Adatoms on Ag(111) under 3% of biaxial tension, in which the adatom changes", "Al adatoms on Ag(111), under strain, in which the biaxial strain changes"], "substrate": "The cell has Ag₆₄ and one adatom, in 11.88 × 11.88 Å at 60°, and is 22.6 Å high. It was cut from the fcc crystal (a = 4.077 Å in r²SCAN+rVV10), with close-packed rows along x, and its lowest 32 atoms are held. The clean slab was relaxed in each semilocal method, also from one random shake, which found nothing lower by over 0.02 eV. No other reconstruction was tried, whatever the real face does.", "method": {"r²SCAN+rVV10": "Plane-wave PAW in the DFT code, with a cutoff of 450 eV (the middle of a smooth one), 3 × 3 k-points centred on Γ, Gaussian smearing of 0.15 eV extrapolated to zero, and a dipole correction. Sites and saddles were run without spin, unless a test of each found a lower magnetic state. Each site and saddle is converged to 0.03 eV/Å on DFT's own forces, and each saddle's DFT curvature along its path is negative or nearly zero, unless a doubt says otherwise. Forces had an SCF tolerance of 1e-6 eV an atom, which is looser than the default. Each energy had the default, and the program's search for lower electronic states.", "PBEsol": "Converged in the same way at its own lattice constant (-0.6%), with a cutoff of 420 eV. Its points began at r²SCAN+rVV10's, and it had no search of its own for other sites or paths.", "RPBE": "Converged in the same way at its own lattice constant (+3.3%), with a cutoff of 420 eV. Its points began at r²SCAN+rVV10's, and it had no search of its own for other sites or paths.", "search": "The learned potential PET-MAD-S v1.6.0, corrected to this case's 21 r²SCAN+rVV10 points, proposed the structures. From 6 unlike places it found 2 sites and traced 1 path between sites, and 4 exchanges with one surface atom, of which DFT followed the lowest if it came within about 0.6 eV of the hops. Every energy here is DFT's, but which sites a saddle joins, and the stability of each point in other directions, rest on that corrected potential.", "left_out": "The energies have no zero-point or thermal part, and no spin–orbit coupling. The cell is neutral, and the surface has no defects but those named."}, "known_errors": ["No measurement on a strained, capped, alloyed or partly covered metal was compared. Against 87 measured barriers on flat faces, mostly of metals, r²SCAN+rVV10's median error is 26% (0.08 eV), more often too high than too low, which misses our mark of 20%. Between cases that share an adatom or a substrate and differ by over 0.1 eV, it has the right order in 169 of 186 pairs, with a mean error of 47% of the mean difference. The measurements have errors too, and those of different laboratories sometimes differ severalfold. On the 67 that all three have, the median errors are 25% in r²SCAN+rVV10, 26% in PBEsol and 19% in RPBE.", "Against 26 measured adsorption energies of metal atoms, nearly all on metals, r²SCAN+rVV10's median error is 26% (0.53 eV; always guessing the measured median gives 15%), and it binds too strongly in 21. That misses our mark of 10%.", "A harder search from other starts, begun on another potential, was made for 24 random cases of this sort. It changed none of 31 barriers by over 0.03 eV, and 2 more had a value in only one of the searches. Rearranged structures are only met by chance, and it met one over 0.1 eV below the usual search's lowest in 1 of those cases. In one its lowest site was 1.6 eV (20%) higher.", "In 15 random cases on flat metals, two more layers with a finer k-mesh and more vacuum changed barriers by a mean of 0.01 eV (2% of their mean size) and at most 0.03 eV, and adsorption energies by a mean of 0.04 eV (1% or less of their mean size) and at most 0.14 eV. In 1 case the larger cell gave no barrier. In one more the two cells' lowest sites were unlike structures, 2.8 eV apart.", "In 11 random cases on flat metals, a wider cell changed barriers by a mean of 0.01 eV (3% of their mean size) and at most 0.07 eV, and adsorption energies by a mean of 0.04 eV (1% of their mean size) and at most 0.11 eV. In one more the two cells' lowest sites were unlike structures, 1.1 eV apart."], "meanings": "An adsorption energy is from the clean slab and the free atom, and is negative where the atom binds. A barrier for hopping is the highest saddle on the lowest route that was found from the adatom's lowest site to a copy of it, less that site's energy. A structure counts as rearranged, and not as a site, if an atom of the slab has left its place, or if the adatom lies over 2 Å below where it would touch the slab from above (by covalent radii). In an exchange the adatom takes a surface atom's place, and that atom becomes the adatom. Its barrier also counts from the lowest site.", "energies_eV": {"barrier for hopping, in the easiest direction": {"r²SCAN+rVV10": 0.035, "PBEsol": 0.04, "RPBE": 0.006}, "barrier for exchange with a surface atom": {"r²SCAN+rVV10": 0.493, "PBEsol": 0.54, "RPBE": 0.223}, "adsorption energy": {"r²SCAN+rVV10": -2.711, "PBEsol": -2.933, "RPBE": -2.134}}, "agreement_between_methods": ["The barrier for hopping spans 0.034 eV among these 3 methods, or 126% of their mean size.", "The adsorption energy spans 0.799 eV among these 3 methods, or 31% of their mean size.", "Of the easiest hop and exchange, the easiest hop is lower in r²SCAN+rVV10, PBEsol and RPBE.", "They agree on the sign of each energy that more than one of them gives."], "rates_per_second": {"about": "At 25, 100, 250 and 400 °C, for crossing one copy of that saddle from the site that its barrier counts from, by transition-state theory with no tunnelling or recrossing. Every method takes r²SCAN+rVV10's prefactors, which treat the adatom alone, on a held slab, as a quantum harmonic oscillator. The prefactors haven't been checked against measurements, and an error of 0.1 eV in a barrier changes a rate 49-fold at 25 °C and 5.6-fold at 400 °C.", "hopping, in the easiest direction": {"prefactor": "2.8e12, 2.8e12, 2.8e12, 2.8e12 (from vibrations of 4.3, 4.3 and 6.4 THz at the site, and 6.4 and 6.5 THz across the saddle)", "note": "The barrier is under 3 kT from 25 °C in r²SCAN+rVV10, PBEsol and RPBE. The motion is then no longer by separate hops, and the rate is only a scale.", "r²SCAN+rVV10": "7.1e11, 9.4e11, 1.3e12, 1.5e12", "PBEsol": "5.9e11, 8.1e11, 1.2e12, 1.4e12", "RPBE": "2.2e12, 2.3e12, 2.5e12, 2.5e12", "fastest_over_slowest": "3.8, 2.9, 2.1, 1.8"}, "exchange with a surface atom": {"prefactor": "2.8e12, 2.8e12, 2.8e12, 2.8e12 (assumed to be that for hopping in the easiest direction, so these rates may be tenfold off or more)", "r²SCAN+rVV10": "1.3e4, 6.1e5, 5.0e7, 5.7e8", "PBEsol": "2.1e3, 1.4e5, 1.8e7, 2.5e8", "RPBE": "4.7e8, 2.7e9, 2.0e10, 6.0e10", "fastest_over_slowest": "2.3e5, 1.9e4, 1.1e3, 2.4e2"}}, "routes_in_r²SCAN+rVV10": {"barrier for hopping, in the easiest direction": "Routes of this height span the whole plane. On the corrected potential one of them has 2 moves, of 1.7 and 1.7 Å, and advances by (-3.0, 0.0) Å.", "barrier for exchange with a surface atom": "On the corrected potential the Ag atom that is pushed out ends 2.9 Å from where the adatom was."}, "sites_and_saddles_in_r²SCAN+rVV10": {"lowest site": {"place": "an fcc hollow (above no atom of the second layer)", "nearest_neighbours_A": "3 Ag at 2.54", "height_over_the_clean_slab's_outermost_atom_A": 1.76, "most_displaced_atom_of_the_slab": "Ag, by 0.12 Å", "adatom's_Bader_charge_e": 0.84, "adatom's_Hirshfeld_moment_muB": 0.0, "change_in_the_work_function_eV": -0.14, "atoms_around_the_adatom_A": "Al 0.00 0.00 0.00; Ag 0.00 1.83 -1.75; Ag 1.59 -0.92 -1.75; Ag -1.59 -0.92 -1.75; Ag 2.94 1.70 -1.73; Ag -2.95 1.70 -1.73; Ag 0.00 -3.41 -1.73"}, "saddle of the hop": {"energy_over_the_lowest_site_eV": 0.035, "place": "a bridge", "nearest_neighbours_A": "2 Ag at 2.46, 1 Ag at 2.83", "height_over_the_clean_slab's_outermost_atom_A": 1.67, "most_displaced_atom_of_the_slab": "Ag, by 0.29 Å", "adatom's_Bader_charge_e": 0.85, "adatom's_Hirshfeld_moment_muB": 0.0, "change_in_the_work_function_eV": -0.13, "adatom's_rough_share_of_the_motion_along_the_path": 0.92, "atoms_around_the_adatom_A": "Al 0.00 0.00 0.00; Ag -0.99 1.47 -1.71; Ag 0.78 -1.59 -1.71; Ag 2.04 1.18 -1.57; Ag -2.17 -1.25 -1.58; Ag 0.63 0.36 -3.91"}, "saddle of the exchange": {"energy_over_the_lowest_site_eV": 0.493, "nearest_neighbours_A": "1 Ag at 2.38, 2 Ag at 2.48", "height_over_the_clean_slab's_outermost_atom_A": 1.26, "most_displaced_atom_of_the_slab": "Ag, by 1.49 Å, with its neighbours 1 Al at 2.38, 2 Ag at 2.64, 2 Ag at 3.06 Å", "adatom's_Bader_charge_e": 1.23, "adatom's_Hirshfeld_moment_muB": 0.0, "change_in_the_work_function_eV": -0.05, "adatom's_rough_share_of_the_motion_along_the_path": 0.28, "atoms_around_the_adatom_A": "Al 0.00 0.00 0.00; Ag -2.05 -1.19 -0.18; Ag 0.42 2.07 -1.29; Ag 2.00 -0.69 -1.29; Ag -2.51 1.67 -1.16; Ag 0.20 -3.02 -1.16; Ag -1.12 1.01 -3.51; Ag 0.32 -1.48 -3.51; Ag 3.35 1.93 -1.26; Ag 1.83 1.05 -3.54"}, "end of the exchange": {"nearest_neighbours_A": "1 Ag at 2.48, 2 Ag at 2.67, 2 Ag at 2.74, 1 Ag at 2.87, 2 Ag at 2.90", "height_over_the_clean_slab's_outermost_atom_A": -0.15, "most_displaced_atom_of_the_slab": "Ag, by 2.18 Å, with its neighbours 1 Al at 2.48, 2 Ag at 2.75 Å", "place": "in the place of the atom that it pushed out", "adatom's_Bader_charge_e": 1.23, "adatom's_Hirshfeld_moment_muB": 0.0, "change_in_the_work_function_eV": -0.24, "atoms_around_the_adatom_A": "Al 0.00 0.00 0.00; Ag -1.32 -0.77 1.95; Ag -0.28 1.57 -2.14; Ag 1.22 -1.02 -2.14; Ag 1.23 2.44 0.15; Ag 2.73 -0.15 0.15; Ag -1.72 -0.99 -2.08; Ag -1.72 2.33 0.18; Ag 1.16 -2.65 0.18; Ag -3.33 -0.16 0.17; Ag -1.80 -2.80 0.17; Ag 2.72 1.57 -2.13; Ag -3.25 1.55 -2.12; Ag -0.28 -3.59 -2.12"}, "other site 1": {"energy_over_the_lowest_site_eV": 0.014, "place": "an hcp hollow (above an atom of the second layer)", "nearest_neighbours_A": "3 Ag at 2.53", "height_over_the_clean_slab's_outermost_atom_A": 1.72, "most_displaced_atom_of_the_slab": "Ag, by 0.15 Å", "adatom's_Bader_charge_e": 0.87, "adatom's_Hirshfeld_moment_muB": 0.0, "change_in_the_work_function_eV": -0.14, "atoms_around_the_adatom_A": "Al 0.00 0.00 0.00; Ag 0.00 -1.87 -1.71; Ag 1.62 0.94 -1.71; Ag -1.62 0.93 -1.71; Ag 2.95 -1.70 -1.70; Ag -2.95 -1.70 -1.70; Ag 0.00 3.41 -1.70; Ag 0.00 0.00 -3.96"}}, "clean_surface": {"work_function_eV": {"r²SCAN+rVV10": 4.41, "PBEsol": 4.49, "RPBE": 4.13}, "top_layer's_d_band_centre_from_the_Fermi_level_eV": {"r²SCAN+rVV10": {"Ag": -4.35}}}, "free_atom": {"moment_muB": {"r²SCAN+rVV10": 1.0, "PBEsol": 1.0, "RPBE": 1.0}}, "run_times": ["r²SCAN+rVV10 relaxation of a bulk metal in the DFT code (1 atoms): 8 s on 8 vCPUs (AMD EPYC).", "r²SCAN+rVV10 relaxation of a clean slab (64 atoms): 330 s on 16 vCPUs (AMD EPYC).", "search for sites and paths on the learned potential PET-MAD-S v1.6.0 (65 atoms): 130 s on 8 vCPUs (AMD EPYC).", "r²SCAN+rVV10 single points that steer the search in the DFT code, 5 runs (65 atoms): 9 to 17 s each on one H100.", "search for sites and paths on the learned potential PET-MAD-S v1.6.0, corrected to the DFT points so far, 4 runs (65 atoms): 166 to 538 s each on 8 vCPUs (AMD EPYC).", "r²SCAN+rVV10 points that settle a minimum, and its search for lower states, in the DFT code, 4 runs (65 atoms): 32 to 41 s each on one H100.", "r²SCAN+rVV10 points that settle a saddle, and its search for lower states, in the DFT code, 2 runs (65 atoms): 36 to 37 s each on one H100.", "r²SCAN+rVV10 single point of a clean slab, with the search for lower states, in the DFT code (64 atoms): 1,107 s on 16 vCPUs (Intel Xeon).", "r²SCAN+rVV10 states of a free atom in the DFT code (1 atoms): 222 s on 8 vCPUs (AMD EPYC).", "r²SCAN+rVV10 single points for the adatom's vibrations in the DFT code, 2 runs (65 atoms): 25 to 29 s each on one H100.", "PBEsol relaxation of a bulk metal in the DFT code (1 atoms): 8 s on 8 vCPUs (AMD EPYC).", "PBEsol relaxation of a clean slab, 2 runs (64 atoms): 21 to 232 s each on 16 vCPUs (AMD EPYC).", "PBEsol single point of a clean slab, with the search for lower states, in the DFT code (64 atoms): 393 s on 16 vCPUs (Intel Xeon).", "PBEsol states of a free atom in the DFT code (1 atoms): 65 s on 8 vCPUs (AMD EPYC).", "PBEsol points that settle a minimum, and its search for lower states, in the DFT code, 2 runs (65 atoms): 23 to 25 s each on one H100.", "PBEsol points that settle a saddle, and its search for lower states, in the DFT code, 2 runs (65 atoms): 30 to 41 s each on one H100.", "RPBE relaxation of a bulk metal in the DFT code (1 atoms): 8 s on 8 vCPUs (AMD EPYC).", "RPBE relaxation of a clean slab, 2 runs (64 atoms): 19 to 637 s each on 16 vCPUs (AMD EPYC, Intel Xeon).", "RPBE single point of a clean slab, with the search for lower states, in the DFT code (64 atoms): 309 s on 16 vCPUs (Intel Xeon).", "RPBE states of a free atom in the DFT code (1 atoms): 41 s on 8 vCPUs (AMD EPYC).", "RPBE points that settle a minimum, and its search for lower states, in the DFT code, 2 runs (65 atoms): 32 to 35 s each on one H100.", "RPBE points that settle a saddle, and its search for lower states, in the DFT code, 2 runs (65 atoms): 35 to 56 s each on one H100."]}